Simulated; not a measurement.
{"material": "amorphous Al₅₆Si₄₄ oxide", "family": "silicate glasses and oxynitrides", "design": {"base": "Si", "second": "Al", "second_percent": 56, "third": null, "third_percent": 0, "fourth": null, "fourth_percent": 0, "nitrogen": 0}, "nominal_atomic_percent": {"Al": 20.59, "O": 63.24, "Si": 16.18}, "method": "One cell of this glass, which learned potentials quenched from the melt and DFT then relaxed. One cell's values scatter about the glass's. Springs kept the hot anions from pairing. So fast a quench leaves more disorder than a real glass has, and the composition may really crystallise or unmix. VASP then calculated the cells in r²SCAN+rVV10 at one k-point, without spin. A cell counts as relaxed if no force is over 0.15 eV/Å. A learned potential proposes how the ions follow a strain or a field, and directions in which it slides are pinned. That can leave one cell's modulus a fifth too high. The moduli are Voigt's averages, an upper bound. Neighbours are counted within 1.32 times the cation's usual distance to its three nearest anions, and their means are over the cations. The mean bond length averages each kind of bond's median. The formation energy is from the elements' crystals and molecules, whose runs had their own cutoff and k-meshes, with no correction. The electrons' responses are plain r²SCAN's. The spectrum is of independent electrons on a finer mesh, with the empty bands raised by HSE06's shift. Tauc's line is fitted where α is 30,000 to 200,000 per cm, and no gap is given where it ends well below the cells' lowest transitions. The index is at 633 nm, from ε∞ in a finite field, with that spectrum's dispersion.", "check_against_measurements": {"summary": "Against measurements on dense films and bulk glasses of oxides and oxynitrides, this method's mean error, and its root-mean-square error in a change, were: density 1% low and 5% (45 cases); Young's modulus 18% low and 21% (29 cases); index 1% high and 3% (34 cases); dielectric constant κ 3% low and 37% (76 cases); Tauc gap 13% low and 23% (31 cases, and 1 with no value). Over amorphous materials of all sorts, they were 1% high and 2% for 50 bond lengths, and 1% high and 13% for 53 coordination numbers. No formation energy or thermal conductivity was compared.", "properties": {"density": {"bar": "met", "least_change_taken_as_resolved": "12%"}, "Young's modulus": {"bar": "missed, with an error in a change of 21% (23% among films), against a bar of 11% and 64% for predicting no change", "least_change_taken_as_resolved": "26%"}, "refractive index": {"bar": "missed, with an error in a change of 4.1% among films, against a bar of 3.5% and 19% for predicting no change", "least_change_taken_as_resolved": "7%"}, "dielectric constant κ": {"bar": "missed, with an error in a change of 37% (45% among films), against a bar of 15% and 90% for predicting no change", "least_change_taken_as_resolved": "45%"}, "Tauc gap": {"bar": "missed, with an error in a change of 23%, against a bar of 9% and 39% for predicting no change", "least_change_taken_as_resolved": "26%"}, "mean bond length": {"bar": "missed, with an error in a change of 2.7% among films, against a bar of 2% and 22% for predicting no change", "least_change_taken_as_resolved": "4%"}, "mean coordination number": {"bar": "missed, with an error in a change of 13% (15% among films), against a bar of 10% and 69% for predicting no change", "least_change_taken_as_resolved": "17%"}}}, "atoms_in_the_cell": {"Al": 20, "O": 62, "Si": 16}, "density_g_per_cm3": 2.761, "youngs_modulus_gpa": 122.656, "mean_coordination": 4.222, "mean_bond_length_angstrom": 1.716, "formation_energy_ev_per_atom": -3.063, "static_dielectric_constant": 6.501, "refractive_index": 1.59, "tauc_gap_ev": 6.318, "bulk_modulus_gpa": 91.159, "shear_modulus_gpa": 48.072, "electronic_dielectric_constant": 2.496, "hse06_gap_between_levels_at_gamma_ev": 5.899, "failures": [], "structure_from_the_learned_potential": {"cubic_cell_side_angstrom": 10.616, "positions_angstrom": {"Al": [[3.972, 7.605, 6.556], [8.361, 8.179, 10.373], [8.755, 0.738, 10.383], [10.013, 4.021, 3.576], [4.755, 1.842, 9.901], [2.924, 5.651, 4.371], [5.707, 7.382, 4.157], [0.157, 1.161, 8.095], [1.373, 1.176, 10.548], [2.094, 5.22, 0.736], [7.398, 5.599, 1.995], [9.914, 6.679, 1.91], [6.521, 8.977, 7.883], [3.279, 7.279, 9.336], [0.782, 9.113, 9.254], [5.845, 5.973, 7.547], [6.509, 9.885, 0.271], [7.231, 10.263, 3.52], [7.902, 5.331, 5.015], [0.236, 6.438, 9.621]], "O": [[7.68, 6.15, 6.558], [5.727, 7.712, 6.909], [3.673, 9.833, 1.525], [3.419, 4.131, 4.998], [6.972, 6.239, 3.773], [2.171, 0.623, 5.62], [3.152, 1.213, 10.291], [7.299, 3.748, 4.959], [1.052, 3.866, 3.201], [0.422, 9.348, 5.133], [9.742, 4.995, 5.115], [6.075, 9.07, 4.182], [9.554, 1.826, 7.141], [3.083, 5.827, 2.611], [0.635, 4.424, 7.181], [6.808, 1.283, 3.853], [2.732, 8.774, 6.455], [1.603, 4.947, 9.533], [7.829, 0.871, 8.904], [4.968, 2.059, 8.225], [8.903, 7.808, 5.069], [6.168, 10.005, 2.009], [4.426, 1.911, 5.782], [2.617, 3.636, 1.164], [0.864, 10.168, 7.659], [2.898, 2.03, 3.402], [8.317, 7.052, 1.127], [8.892, 9.905, 3.58], [5.702, 5.821, 1.503], [4.22, 6.809, 4.977], [0.584, 6.178, 0.807], [9.147, 2.552, 3.576], [4.682, 7.847, 2.612], [9.144, 5.242, 2.626], [5.557, 10.272, 7.19], [1.79, 9.981, 10.405], [9.995, 8.151, 9.763], [3.058, 3.636, 7.577], [3.892, 8.87, 9.577], [6.937, 3.584, 2.485], [8.277, 9.838, 0.467], [5.396, 4.496, 6.73], [7.987, 3.465, 8.529], [5.601, 2.917, 0.277], [6.711, 5.772, 9.022], [1.203, 2.379, 8.859], [4.055, 10.419, 3.97], [10.389, 0.618, 9.768], [3.43, 6.451, 0.309], [10.222, 6.817, 7.012], [3.96, 6.475, 7.95], [0.996, 1.701, 1.525], [6.724, 8.586, 9.663], [9.371, 5.592, 9.306], [8.038, 1.853, 0.842], [5.209, 0.179, 10.273], [10.498, 7.873, 2.986], [1.569, 7.526, 9.016], [7.746, 4.456, 0.369], [1.518, 6.135, 5.272], [6.991, 1.774, 6.624], [8.226, 8.633, 7.525]], "Si": [[3.36, 1.105, 4.611], [4.296, 6.469, 1.725], [7.967, 4.849, 9.373], [7.027, 3.073, 0.933], [9.863, 8.774, 4.144], [8.088, 2.026, 7.78], [0.288, 5.604, 6.128], [4.733, 9.555, 2.746], [1.652, 3.87, 8.305], [8.739, 7.425, 6.633], [7.562, 2.689, 3.8], [4.106, 3.668, 6.342], [3.534, 10.138, 10.539], [5.528, 1.227, 6.998], [1.891, 2.777, 2.334], [1.571, 9.804, 6.149]]}}, "structure_relaxed_by_dft": {"cubic_cell_side_angstrom": 10.602, "positions_angstrom": {"Al": [[3.968, 7.592, 6.543], [8.349, 8.166, 10.363], [8.743, 0.734, 10.379], [10.004, 4.014, 3.574], [4.736, 1.842, 9.893], [2.92, 5.643, 4.36], [5.708, 7.367, 4.162], [0.154, 1.157, 8.078], [1.361, 1.174, 10.535], [2.098, 5.216, 0.734], [7.394, 5.586, 1.997], [9.906, 6.667, 1.906], [6.512, 8.964, 7.872], [3.277, 7.268, 9.319], [0.778, 9.096, 9.239], [5.846, 5.968, 7.538], [6.49, 9.865, 0.272], [7.219, 10.251, 3.512], [7.886, 5.316, 5.022], [0.244, 6.426, 9.605]], "O": [[7.672, 6.147, 6.557], [5.724, 7.701, 6.891], [3.659, 9.82, 1.534], [3.436, 4.125, 4.974], [6.97, 6.222, 3.772], [2.168, 0.632, 5.626], [3.136, 1.216, 10.288], [7.278, 3.737, 4.964], [1.063, 3.871, 3.208], [0.425, 9.337, 5.127], [9.721, 4.99, 5.108], [6.078, 9.054, 4.18], [9.538, 1.82, 7.123], [3.076, 5.822, 2.6], [0.623, 4.408, 7.168], [6.779, 1.282, 3.842], [2.736, 8.765, 6.447], [1.606, 4.941, 9.518], [7.816, 0.868, 8.898], [4.945, 2.054, 8.215], [8.895, 7.804, 5.052], [6.16, 9.991, 2.006], [4.422, 1.908, 5.773], [2.631, 3.634, 1.162], [0.856, 10.145, 7.651], [2.9, 2.016, 3.388], [8.309, 7.041, 1.128], [8.886, 9.918, 3.582], [5.703, 5.817, 1.491], [4.215, 6.797, 4.967], [0.588, 6.168, 0.803], [9.13, 2.548, 3.58], [4.679, 7.834, 2.613], [9.141, 5.23, 2.615], [5.54, 10.251, 7.18], [1.777, 9.965, 10.395], [9.978, 8.133, 9.746], [3.051, 3.633, 7.552], [3.886, 8.859, 9.564], [6.929, 3.593, 2.487], [8.259, 9.82, 0.469], [5.403, 4.49, 6.728], [7.964, 3.461, 8.513], [5.585, 2.92, 0.279], [6.709, 5.777, 9.017], [1.2, 2.373, 8.847], [4.047, 10.393, 3.984], [10.37, 0.619, 9.752], [3.429, 6.445, 0.301], [10.211, 6.815, 7.004], [3.962, 6.463, 7.937], [0.976, 1.718, 1.52], [6.714, 8.569, 9.648], [9.375, 5.568, 9.286], [8.026, 1.855, 0.845], [5.197, 0.185, 10.268], [10.491, 7.87, 2.972], [1.571, 7.513, 9.0], [7.742, 4.451, 0.369], [1.522, 6.122, 5.27], [6.973, 1.769, 6.613], [8.216, 8.639, 7.507]], "Si": [[3.356, 1.101, 4.608], [4.294, 6.462, 1.717], [7.962, 4.845, 9.361], [7.012, 3.075, 0.935], [9.856, 8.775, 4.13], [8.073, 2.02, 7.767], [0.283, 5.596, 6.121], [4.725, 9.538, 2.75], [1.65, 3.863, 8.29], [8.731, 7.426, 6.617], [7.542, 2.683, 3.8], [4.112, 3.667, 6.328], [3.521, 10.126, 10.531], [5.512, 1.221, 6.99], [1.894, 2.779, 2.329], [1.57, 9.793, 6.145]]}}, "run_times": ["melt and quench on the learned potential PET-MAD-S 1.6 (with VASP's single points, to correct its pressure), 5 runs (98 atoms): 3,526 to 5,509 s each on 4 vCPUs (AMD EPYC, Intel Xeon).", "r²SCAN+rVV10 relaxation in VASP, 6 runs (98 to 103 atoms): 179 to 412 s each on 16 vCPUs (AMD EPYC, Intel Xeon).", "r²SCAN response to a field in VASP, 4 runs (98 to 103 atoms): 482 to 956 s each on 16 vCPUs (AMD EPYC, Intel Xeon).", "r²SCAN+rVV10 force constants in VASP, 4 runs (98 to 103 atoms): 470 to 578 s each on 16 vCPUs (AMD EPYC).", "r²SCAN+rVV10 elastic constants in VASP, 6 runs (98 to 103 atoms): 525 to 834 s each on 16 vCPUs (AMD EPYC).", "HSE06 levels in VASP, 4 runs (98 to 103 atoms): 80 to 139 s each on 16 vCPUs (AMD EPYC, Intel Xeon).", "r²SCAN optical spectrum in VASP, 4 runs (98 to 103 atoms): 331 to 676 s each on 16 vCPUs (AMD EPYC, Intel Xeon).", "melt and quench on the learned potential PET-MAD-S 1.6 (103 atoms): 5,330 s on 4 vCPUs (AMD EPYC)."]}